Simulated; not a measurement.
{"formula": "BaLaGe2", "space_group": "Cmcm", "property": "relaxed structure and formation energy", "method": {"name": "r²SCAN", "program": "dft", "known_error": "On alloys and other crystals with few anions or none in our tests, it missed measured formation enthalpies by 0.05 eV per atom and volumes by 1.5% on average. Its competing phases and elements may have used one too. Put on one zero, their energies agreed within 0.13 meV per atom in nine of ten, but about one magnetic run in fifty ended in another state."}, "notes": ["A learned potential took the relaxation's first steps, and DFT finished it. No distortion of lower symmetry was looked for, except any that an order of spins or orbitals brings, so the crystal may be unstable against one.", "The hull is built from a list of measured and predicted phases of these elements, in the same method. Most of those were relaxed by a learned potential and then loosely by DFT, which in a few left the potential's cell as it was.", "The states at the Fermi level are averaged over about 0.1 eV.", "The formation energy is relative to bcc Ba, double hcp La and diamond Ge.", "Our list of phases has no other structure of this formula, so none was compared."], "caution": "Some of these results are doubtful; see the notes after them.", "values": {"formation_energy_eV_per_atom": -0.83, "energy_above_hull_meV_per_atom": 1, "cohesive_energy_eV_per_atom": 4.26, "band_gap_eV": 0.0, "states_at_fermi_level_per_eV_per_atom": 0.25, "unenhanced_sommerfeld_coefficient_mJ_per_K2_per_mol_of_atoms": 0.58, "density_g_per_cm3": 5.72, "volume_Å3_per_atom": 30.58, "magnetic_order": "antiferromagnetic", "kind_of_order_is_decided_in_this_method": true, "net_moment_μB_per_formula_unit": 0.0, "dimensions_of_bonding": 3, "is_polar": false, "nearest_neighbours_Å": {"Ge–Ge": 2.58, "La–Ge": 3.22, "Ba–Ge": 3.44}, "neighbours": {"Ba": "6 Ge (4 at 3.44 and 2 at 3.66 Å), 3 La (1 at 4.07 and 2 at 4.23 Å) and 4 Ba at 4.24 Å", "La": "8 Ge (4 at 3.22 and 4 at 3.29 Å), 2 La at 3.70 Å and 3 Ba (1 at 4.07 and 2 at 4.23 Å)", "Ge": "2 Ge at 2.58 and 2.59 Å (109° apart), 4 La (2 at 3.22 and 2 at 3.29 Å) and 3 Ba (2 at 3.44 and 1 at 3.66 Å)"}, "lowest_mixture_of_other_formulas": [{"formula": "BaGe", "space_group": "Cmcm", "share_of_atoms": 0.5, "formation_energy_eV_per_atom": -0.719, "structure_is_from": "the Materials Project"}, {"formula": "LaGe", "space_group": "Cmcm", "share_of_atoms": 0.5, "formation_energy_eV_per_atom": -0.942, "structure_is_from": "the Materials Project"}], "energy_above_that_mixture_meV_per_atom": 1}, "structure": {"cell": {"a": 4.7, "b": 15.158, "c": 6.866}, "sites": [["Ba", "4c", 0, 0.223, 0.25], ["La", "4c", 0, 0.9547, 0.25], ["Ge", "8f", 0, 0.4194, 0.5612]], "relaxed_in": "r²SCAN", "before_relaxation": {"source": "a guess, made by putting other elements into another crystal's structure, and relaxing or resizing it with learned potentials", "space_group": "Cmcm", "cell": {"a": 4.644, "b": 15.066, "c": 6.882}, "sites": [["Ba", "4c", 0, 0.2234, 0.25], ["La", "4c", 0, 0.9614, 0.25], ["Ge", "8f", 0, 0.4158, 0.5557]]}}, "notes_on_the_results": {"notes": ["Only some starts reach its moments, and DFT often gives such a metal moments that the real one lacks, so this one's may not be real.", "It has no gap, as the valence and conduction bands overlap, by at least 0.46 eV."]}, "run_times": {"relaxation_and_ground_state": ["The learned potential PET-MAD, first guess at the structure, which DFT may not use (8 atoms): 10 s on 4 vCPUs (Intel Xeon).", "r²SCAN single point, 7 runs (8 atoms): from 13 s (144 k-points, light settings) to 37 s (144 k-points, spin-polarised, light settings) on 4 vCPUs (AMD EPYC), summing to 2.5 min.", "r²SCAN single point, 7 runs (spin-polarised): from 13 s (16 atoms, 72 k-points, light settings) to 78 s (16 atoms, 192 k-points) on 16 vCPUs (AMD EPYC), summing to 3.3 min.", "r²SCAN relaxation, 3 runs: from 12 s (8 atoms, 160 k-points, 5 steps) to 1.9 min (16 atoms, 192 k-points, spin-polarised, 4 steps) on 16 vCPUs (AMD EPYC), summing to 2.4 min.", "r²SCAN single point with band energies, 3 runs (16 atoms, 192 k-points, spin-polarised): from 75 s (bands at 52 k-points) to 3.7 min (bands at 294 k-points) on 16 vCPUs (AMD EPYC), summing to 6.3 min.", "Together these used 3.4 vCPU-hours."]}}